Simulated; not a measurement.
{"formula": "YFeSb2", "space_group": "P4/nmm", "property": "electric field gradients and quadrupole couplings", "method": {"name": "r²SCAN", "program": "dft", "known_error": "In our tests on 74 crystals, none a known magnet or with a U, 83 quadrupole couplings lay typically 10% from the measured ones, but small ones can be far off, and in four salts with nearly degenerate d orbitals Fe's Mössbauer splittings were mostly 1.6 to 3 times too large."}, "notes": ["The gradients are for atoms at rest. Vzz is the tensor's principal value of largest size. A coupling is the size of eQVzz/h, for the isotope's tabulated quadrupole moment Q (Stone, IAEA, INDC(NDS)-0833, 2021). A site's number counts its element's sites in the structure's order.", "Spin–orbit coupling is left out, which can move the gradients at and beside Sb. In our tests it moved some heavy elements' by next to nothing, and Bi's in Bi₂Se₃ by over half.", "The gradients are those of the magnetic state, whose order, uneven filling of the orbitals or slight distortion can give a site a gradient or an asymmetry that the structure's symmetry forbids. Where it makes a site's atoms differ, the largest is given. An NQR line leaves out the hyperfine field of that order, which would split it.", "The remaining notes are on the crystal's structure and ground state.", "r²SCAN puts the magnetic metals Cr, Fe and Co too low in energy beside many of their compounds, so one that has been made can seem unstable, most of all where that element is among its competing phases.", "In square sheets of Fe in tetrahedra, r²SCAN gives moments that are too large, and often a gap. Real crystals with such sheets are mostly metals, with smaller moments or, as in FeSe and LiFeAs, no magnetic order.", "r²SCAN can give a metal moments that are too large, or that the real one lacks, and can choose the wrong order."], "caution": "Some of these results are doubtful; see the notes after them.", "values": {"sites": {"Y": {"Vzz_1e21_V_per_m2": -0.63, "asymmetry": 0.0}, "Fe": {"Vzz_1e21_V_per_m2": null}, "Sb1": {"Vzz_1e21_V_per_m2": -34.2, "asymmetry": 0.0, "Vzz_axis": "along c", "isotope": "121Sb", "quadrupole_coupling_size_MHz": 450, "highest_NQR_line_MHz": 135}, "Sb2": {"Vzz_1e21_V_per_m2": 0.25, "asymmetry": 0.0, "Vzz_axis": "along c", "isotope": "121Sb", "quadrupole_coupling_size_MHz": 3.31, "highest_NQR_line_MHz": 0.992}}}, "structure": {"origin_choice": 2, "cell": {"a": 4.181, "c": 10.576}, "sites": [["Y", "2c", 0.25, 0.25, 0.2652], ["Fe", "2a", 0.75, 0.25, 0], ["Sb", "2b", 0.75, 0.25, 0.5], ["Sb", "2c", 0.25, 0.25, 0.8367]], "relaxed_in": "r²SCAN", "starting_structure": "a calculated one from the Alexandria database"}, "ground_state": {"method": "r²SCAN", "program": "dft", "energy_above_hull_meV_per_atom": 108, "magnetic_order": "ferromagnetic", "kind_of_order_is_decided_in_this_method": false}, "notes_on_the_results": {"notes": ["In 10²¹ V/m², Vzz comes out as +0.51 (asymmetry 0.00) at Fe. That isn't given as a value, since it changes much with the k-points.", "By Löwdin's projections, Sb1's p orbital along the axis of Vzz holds 1.41 electrons, and the two across it 1.02 each on average; Sb2's p orbital along the axis of Vzz holds 1.36 electrons, and the two across it 1.34 each on average. These counts move charge from anions to cations, so they compare only between sites with like neighbours, and to about 0.03 electron. In our tests such counts followed large changes of a gradient, but not always those of about 10%.", "At Y, a coarser mesh of k-points may change the gradient by up to a quarter, or by 0.04 × 10²¹ V/m² where it is small.", "The remaining notes are on the crystal's structure and ground state.", "The magnetic order is undecided, since the lowest states are too close to rank with confidence."]}, "run_times": {"this_property": ["r²SCAN single point with electric field gradients, 2 runs (8 atoms, spin-polarised): 52 s (968 k-points) and 83 s (2,250 k-points) on 16 vCPUs (Intel Xeon).", "r²SCAN single point (8 atoms, 576 k-points, spin-polarised): 2.1 min on 4 vCPUs (Intel Xeon).", "Together these used 44 vCPU-minutes."]}}